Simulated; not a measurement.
{"formula": "Lu3Mg2VS8", "space_group": "R-3m", "property": "band gap", "method": {"name": "HSE06, without phonons or spin–orbit coupling", "program": "dft", "known_error": "In our tests on 44 magnetic insulators of 3d metals, HSE06 missed the measured gap, mostly an edge of absorption, by 0.7 eV on average, and was usually too wide."}, "notes": ["Whether the gap is direct is judged in the zone of the magnetic cell, which is twice as large as the crystal's primitive cell and folds its bands.", "HSE06 can open a false gap in a magnetic chalcogenide, pnictide or intermetallic compound of V, Cr, Fe, Co or Ni that is really a metal, or make a real gap far too wide: in one of our tests three times the measured one.", "The remaining notes are on the crystal's structure and ground state.", "r²SCAN can choose the wrong magnetic order, or give one to a crystal that really has none."], "caution": "The crystal's structure or ground state is in some doubt; see the notes after the results.", "structure": {"cell": {"a": 7.657, "c": 18.511}, "sites": [["Lu", "9d", 0.5, 0, 0.5], ["Mg", "6c", 0, 0, 0.375], ["V", "3a", 0, 0, 0], ["S", "6c", 0, 0, 0.2444], ["S", "18h", 0.1539, 0.8461, 0.0797]], "relaxed_in": "r²SCAN", "starting_structure": "a calculated one from the Alexandria database"}, "values": {"band_gap_eV": 2.14, "gap_type": "direct", "least_direct_gap_eV": 2.14}, "ground_state": {"method": "r²SCAN", "program": "dft", "energy_above_hull_meV_per_atom": 39, "band_gap_eV": 0.68, "magnetic_order": "antiferromagnetic"}, "notes_on_the_results": {"notes": ["The remaining notes are on the crystal's structure and ground state.", "In its magnetic order, a distortion strains the crystal by up to 0.3% and shifts atoms by up to 0.02 Å, which is averaged out in the structure that is given."]}, "run_times": {"this_property": ["HSE06 single point with band energies (28 atoms, 12 k-points, bands at 7 k-points, spin-polarised): 91 s on 32 vCPUs (Intel Xeon)."]}}